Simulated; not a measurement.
{"series": "Ions by the loss of X from SiHBrX2, in the gas", "what_changes": "the ligand X", "about": "These values are gathered from the members' own records, and the series may have further members that aren't given here. A pair of members is compared in the methods that have both. The methods disagree on it if two put it in opposite orders, each by more than any stated margin, and it's otherwise too close to tell if one is within that margin. Signs are counted likewise. A percentage is null where the mean size is within the margin. Agreement between methods doesn't show that they're right.", "quantities": [{"quantity": "the threshold at 0 K of dissociative attachment, with the electron on what is lost, in eV", "methods_and_checks": ["A threshold is the least energy that an electron has to bring for the parts at rest, with no barrier or resonance calculated, and a negative one means that the step gives out energy. Single points in PySCF, in a triple-zeta basis with diffuse functions (quadruple zeta for CCSD(T)), on ωB97X-D3(BJ) structures, with a shared spin–orbit shift and, unless the value is vertical, zero-point energy. A member may never have been made. Each ion has the lowest form that any start reached. Other isomers weren't searched for, and may lie lower. Thresholds of attachment aren't checked against measurements."], "members": [{"member": "e⁻ + SiHF2Br → SiHFBr + F⁻ (X = F)", "ωB97M-V": 3.44, "PBE0-D3(BJ)": 3.26, "r²SCAN-D4": 3.3, "B2GP-PLYP-D3(BJ)": 3.34, "CCSD(T)": 3.47}, {"member": "e⁻ + SiHCl2Br → SiHClBr + Cl⁻ (X = Cl)", "ωB97M-V": 1.15, "PBE0-D3(BJ)": 1.04, "r²SCAN-D4": 0.97, "B2GP-PLYP-D3(BJ)": 1.09, "CCSD(T)": 1.15}, {"member": "e⁻ + SiHBrI2 → SiHBrI + I⁻ (X = I)", "ωB97M-V": 0.06, "PBE0-D3(BJ)": 0.01, "r²SCAN-D4": -0.11, "B2GP-PLYP-D3(BJ)": 0.08, "CCSD(T)": 0.02}], "agreement": {"margin": 0.05, "all methods": {"on_each_member's_sign": {"agree": 2, "disagree": 1}, "on_each_pair's_order": {"agree": 3, "disagree": 0}}, "PBE0-D3(BJ) against ωB97M-V": {"on_each_member's_sign": {"agree": 2, "disagree": 0, "too_close_to_tell": 1}, "on_each_pair's_order": {"agree": 3, "disagree": 0}, "mean_difference": -0.113, "mean_absolute_difference_as_percent_of_the_mean_size": 7.3, "mean_absolute_difference_in_changes_between_members_as_percent_of_their_mean_size": 3.8}, "r²SCAN-D4 against ωB97M-V": {"on_each_member's_sign": {"agree": 2, "disagree": 1}, "on_each_pair's_order": {"agree": 3, "disagree": 0}, "mean_difference": -0.163, "mean_absolute_difference_as_percent_of_the_mean_size": 10.5, "mean_absolute_difference_in_changes_between_members_as_percent_of_their_mean_size": 1.2}, "B2GP-PLYP-D3(BJ) against ωB97M-V": {"on_each_member's_sign": {"agree": 3, "disagree": 0}, "on_each_pair's_order": {"agree": 3, "disagree": 0}, "mean_difference": -0.0467, "mean_absolute_difference_as_percent_of_the_mean_size": 3.9, "mean_absolute_difference_in_changes_between_members_as_percent_of_their_mean_size": 3.6}, "CCSD(T) against ωB97M-V": {"on_each_member's_sign": {"agree": 2, "disagree": 0, "too_close_to_tell": 1}, "on_each_pair's_order": {"agree": 3, "disagree": 0}, "mean_difference": -0.00333, "mean_absolute_difference_as_percent_of_the_mean_size": 1.5, "mean_absolute_difference_in_changes_between_members_as_percent_of_their_mean_size": 2.1}}}, {"quantity": "the threshold at 0 K of dissociative ionisation, in eV", "methods_and_checks": ["A threshold is the least energy that an electron has to bring for the parts at rest, with no barrier or resonance calculated, and a negative one means that the step gives out energy. Single points in PySCF, in a triple-zeta basis with diffuse functions (quadruple zeta for CCSD(T)), on ωB97X-D3(BJ) structures, with a shared spin–orbit shift and, unless the value is vertical, zero-point energy. A member may never have been made. Each ion has the lowest form that any start reached. Other isomers weren't searched for, and may lie lower. The check that follows covers only the members that are marked as within it. On 16 measured thresholds of dissociative ionisation (of halomethanes, three hydrides and three carbonyls), ωB97M-V is off by a mean of 0.25 eV (2.1%), which passes the limit of 3% that was set beforehand, as do its trends."], "members": [{"member": "e⁻ + SiHF2Br → SiHFBr⁺ + F + 2 e⁻ (X = F)", "ωB97M-V": 14.59, "PBE0-D3(BJ)": 14.51, "r²SCAN-D4": 14.65, "B2GP-PLYP-D3(BJ)": 14.58, "CCSD(T)": 14.7}, {"member": "e⁻ + SiHCl2Br → SiHClBr⁺ + Cl + 2 e⁻ (X = Cl)", "ωB97M-V": 12.34, "PBE0-D3(BJ)": 12.36, "r²SCAN-D4": 12.38, "B2GP-PLYP-D3(BJ)": 12.27, "CCSD(T)": 12.36}, {"member": "e⁻ + SiHBrI2 → SiHBrI⁺ + I + 2 e⁻ (X = I)", "ωB97M-V": 10.42, "PBE0-D3(BJ)": 10.56, "r²SCAN-D4": 10.5, "B2GP-PLYP-D3(BJ)": 10.44, "CCSD(T)": 10.43}], "agreement": {"margin": 0.05, "all methods": {"on_each_member's_sign": {"agree": 3, "disagree": 0}, "on_each_pair's_order": {"agree": 3, "disagree": 0}}, "PBE0-D3(BJ) against ωB97M-V": {"on_each_member's_sign": {"agree": 3, "disagree": 0}, "on_each_pair's_order": {"agree": 3, "disagree": 0}, "mean_difference": 0.0267, "mean_absolute_difference_as_percent_of_the_mean_size": 0.6, "mean_absolute_difference_in_changes_between_members_as_percent_of_their_mean_size": 5.3}, "r²SCAN-D4 against ωB97M-V": {"on_each_member's_sign": {"agree": 3, "disagree": 0}, "on_each_pair's_order": {"agree": 3, "disagree": 0}, "mean_difference": 0.06, "mean_absolute_difference_as_percent_of_the_mean_size": 0.5, "mean_absolute_difference_in_changes_between_members_as_percent_of_their_mean_size": 1.0}, "B2GP-PLYP-D3(BJ) against ωB97M-V": {"on_each_member's_sign": {"agree": 3, "disagree": 0}, "on_each_pair's_order": {"agree": 3, "disagree": 0}, "mean_difference": -0.02, "mean_absolute_difference_as_percent_of_the_mean_size": 0.3, "mean_absolute_difference_in_changes_between_members_as_percent_of_their_mean_size": 2.2}, "CCSD(T) against ωB97M-V": {"on_each_member's_sign": {"agree": 3, "disagree": 0}, "on_each_pair's_order": {"agree": 3, "disagree": 0}, "mean_difference": 0.0467, "mean_absolute_difference_as_percent_of_the_mean_size": 0.4, "mean_absolute_difference_in_changes_between_members_as_percent_of_their_mean_size": 2.4}}}, {"quantity": "the threshold at 0 K of dissociative attachment, with the electron on what remains, in eV", "methods_and_checks": ["A threshold is the least energy that an electron has to bring for the parts at rest, with no barrier or resonance calculated, and a negative one means that the step gives out energy. Single points in PySCF, in a triple-zeta basis with diffuse functions (quadruple zeta for CCSD(T)), on ωB97X-D3(BJ) structures, with a shared spin–orbit shift and, unless the value is vertical, zero-point energy. A member may never have been made. Each ion has the lowest form that any start reached. Other isomers weren't searched for, and may lie lower. Thresholds of attachment aren't checked against measurements."], "members": [{"member": "e⁻ + SiHF2Br → SiHFBr⁻ + F (X = F)", "ωB97M-V": 4.47, "PBE0-D3(BJ)": 4.39, "r²SCAN-D4": 4.59, "B2GP-PLYP-D3(BJ)": 4.59, "CCSD(T)": 4.6}, {"member": "e⁻ + SiHCl2Br → SiHClBr⁻ + Cl (X = Cl)", "ωB97M-V": 2.19, "PBE0-D3(BJ)": 2.22, "r²SCAN-D4": 2.3, "B2GP-PLYP-D3(BJ)": 2.23, "CCSD(T)": 2.2}, {"member": "e⁻ + SiHBrI2 → SiHBrI⁻ + I (X = I)", "ωB97M-V": 0.21, "PBE0-D3(BJ)": 0.42, "r²SCAN-D4": 0.41, "B2GP-PLYP-D3(BJ)": 0.41, "CCSD(T)": 0.27}], "agreement": {"margin": 0.05, "all methods": {"on_each_member's_sign": {"agree": 3, "disagree": 0}, "on_each_pair's_order": {"agree": 3, "disagree": 0}}, "PBE0-D3(BJ) against ωB97M-V": {"on_each_member's_sign": {"agree": 3, "disagree": 0}, "on_each_pair's_order": {"agree": 3, "disagree": 0}, "mean_difference": 0.0533, "mean_absolute_difference_as_percent_of_the_mean_size": 4.7, "mean_absolute_difference_in_changes_between_members_as_percent_of_their_mean_size": 6.8}, "r²SCAN-D4 against ωB97M-V": {"on_each_member's_sign": {"agree": 3, "disagree": 0}, "on_each_pair's_order": {"agree": 3, "disagree": 0}, "mean_difference": 0.143, "mean_absolute_difference_as_percent_of_the_mean_size": 6.3, "mean_absolute_difference_in_changes_between_members_as_percent_of_their_mean_size": 2.1}, "B2GP-PLYP-D3(BJ) against ωB97M-V": {"on_each_member's_sign": {"agree": 3, "disagree": 0}, "on_each_pair's_order": {"agree": 3, "disagree": 0}, "mean_difference": 0.12, "mean_absolute_difference_as_percent_of_the_mean_size": 5.2, "mean_absolute_difference_in_changes_between_members_as_percent_of_their_mean_size": 3.8}, "CCSD(T) against ωB97M-V": {"on_each_member's_sign": {"agree": 3, "disagree": 0}, "on_each_pair's_order": {"agree": 3, "disagree": 0}, "mean_difference": 0.0667, "mean_absolute_difference_as_percent_of_the_mean_size": 2.9, "mean_absolute_difference_in_changes_between_members_as_percent_of_their_mean_size": 2.8}}}]}